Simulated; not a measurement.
{"material": "amorphous SiO₂/largely crystalline HfO₂ with an oxide layer of 50% Nb and 50% Tl", "family": "dipole layers between amorphous silica and largely crystalline hafnia", "design": {"dopant": "Nb", "codopant": "Tl", "share": 50}, "added_cations_1e14_per_cm2": {"Nb": 3.63, "Tl": 3.63}, "method": "Learned potentials made this structure. NEP89 quenched the two films, and PET-MAD relaxed them, and then, with every mass set to 25 u, melted the middle of the stack at 5000 K, held it at 3200 K for 4.5 ps, cooled it to 1400 K in 9 ps and then to 100 K, and relaxed it. r²SCAN at 500 eV (PAW, Γ point, dipole correction) then relaxed it for up to 12 steps, towards 0.12 eV/Å. Atoms tagged 0 stayed where the potentials put them, and those tagged 2 moved as one body. The undoped stacks' and crystalline oxides' values were calculated beforehand in the DFT code, with the same PAW files. A threshold shift is the vacuum step of a blank, which is the same stack with a layer of HfO₂, less this stack's.", "check_against_measurements": "This method missed its check: for six elements, differences between mean shifts were 0.32 V off, where 0.25 was allowed and predicting no change gives 0.44. That supports a large change's direction, and not its size. The other quantities are unchecked. No measured shift was compared for Nb. No measured shift was compared for Tl.", "limits": "There is no silicon channel, gate metal or fixed charge, and the layer was put at the interface by hand. The potentials have no explicit long-range electrostatics. PET-MAD's energies favour large dipoles more than r²SCAN's do, so it probably exaggerates differences between layers. The slab's free faces can set its gap. The melt's height is fixed by an assumed volume for each oxide, which the added thickness mostly repeats.", "note": "This is one small glass. Its step scatters from glass to glass by 0.6 to 1.2 V, depending on the layer, so only the mean of many is a prediction. A state's shares are as the DFT code divides it among the atoms, and another division would give other shares.", "zero_of_the_shifts": "The blank only adds HfO₂ to HfO₂, which should shift nothing, yet its vacuum step lies 0.26 ± 0.05 V from that of the stack with no layer, for an unknown cause. So the zero of these shifts is unsure by about that much, and those from the blank were mostly more negative than the measured ones.", "threshold_shift_of_all_cells_V": {"mean": -0.577, "standard_error": 0.077, "cells": 125, "mean_from_the_stack_with_no_layer": -0.313}, "r2SCAN": {"vacuum_step_hafnia_less_silica_eV": -1.32, "slab_gap_eV": 3.195, "highest_filled_state_shares": {"O": 0.59, "Si": 0.02, "Hf": 0.01, "Tl": 0.36, "Nb": 0.03}, "lowest_empty_state_shares": {"O": 0.3, "Si": 0.0, "Hf": 0.04, "Tl": 0.01, "Nb": 0.64}, "threshold_shift_V": -0.307, "largest_force_left_eV_per_angstrom": 0.62, "dopants": {"Nb": {"effective_coordination_number": 4.91, "oxygen_bond_angstrom": 1.948, "share_of_its_oxygens_on_Si": 0.11, "share_of_its_oxygens_on_Hf": 0.72}, "Tl": {"effective_coordination_number": 4.35, "oxygen_bond_angstrom": 2.736, "share_of_its_oxygens_on_Si": 0.33, "share_of_its_oxygens_on_Hf": 0.6}}, "Si_O_Si_bridges": 46, "oxygens_on_one_Si": 4, "O_O_bonds": 0}, "structure_from_the_learned_potentials": {"cell_angstrom": [10.5, 10.5, 30.0], "elements": "O O O Si O Si Si Si O O O O O O Si O Si Si O O O O O O Si O Si O O Si Si Si O Si O O O Si Si O O O O O O O O Si O O O Si O Si O O O O O O Si O Si O Si O Si O Si O Si O O O O O O O Hf O O O O O O Hf Hf Hf O Hf O Hf O O Hf O O O O O O O O O O Hf O O Hf O O O O Hf O Hf Hf O O O O Hf O Hf O O Hf O O O Hf Hf O O Hf Hf Hf Hf O Hf Hf O O Hf O O Tl Tl O O O O O O Tl Nb O Tl O Nb Nb Nb O O", "tags": "10100011111111100111100011000101010111110011101110101110000000100111000011211211212212221111122212121121122211221111222221211221111121222221222111111111111111111111", "positions_angstrom": [[6.948, 7.1, 11.477], [4.009, 0.845, 6.048], [1.643, 1.911, 12.387], [4.506, 9.771, 6.163], [3.148, 3.468, 6.515], [2.521, 4.906, 7.112], [3.845, 4.96, 9.968], [9.212, 2.96, 9.519], [6.116, 9.422, 12.735], [3.127, 5.961, 10.97], [9.779, 3.195, 12.842], [8.702, 9.573, 13.385], [3.476, 5.434, 13.593], [8.227, 8.843, 16.076], [7.288, 10.404, 13.33], [4.399, 2.02, 8.408], [7.486, 9.611, 6.354], [4.179, 2.115, 10.0], [4.019, 0.33, 12.451], [3.059, 0.976, 10.315], [7.948, 6.155, 9.58], [7.993, 0.663, 6.213], [10.472, 0.589, 6.598], [8.596, 8.468, 5.94], [4.935, 9.657, 11.656], [9.046, 5.618, 12.021], [9.773, 7.464, 6.496], [3.448, 8.718, 5.452], [9.188, 4.302, 8.625], [2.528, 0.666, 11.82], [3.411, 1.947, 7.111], [8.66, 4.383, 13.063], [0.634, 7.739, 5.606], [0.618, 3.126, 11.924], [2.069, 1.305, 7.769], [3.839, 8.461, 11.48], [1.74, 7.224, 12.569], [8.53, 6.776, 10.997], [2.427, 5.731, 12.435], [7.946, 3.012, 10.473], [2.666, 6.396, 6.404], [0.243, 10.16, 8.993], [9.509, 8.033, 10.606], [3.418, 3.477, 10.414], [1.362, 4.527, 12.204], [9.349, 5.873, 6.423], [5.627, 9.817, 10.154], [2.2, 8.34, 11.48], [1.521, 8.082, 10.023], [8.902, 1.745, 8.491], [5.528, 2.179, 10.917], [9.834, 4.478, 7.137], [5.462, 5.105, 10.132], [6.964, 2.499, 11.619], [0.097, 2.863, 10.393], [1.863, 9.152, 7.292], [10.144, 7.732, 8.073], [6.03, 9.548, 5.582], [9.42, 3.087, 6.332], [0.948, 4.583, 7.286], [9.185, 1.55, 6.891], [3.348, 5.159, 8.469], [6.414, 6.4, 10.063], [7.209, 9.273, 7.917], [2.166, 7.961, 6.178], [7.463, 1.123, 12.278], [0.075, 8.538, 9.422], [7.163, 3.705, 12.742], [1.078, 0.036, 7.653], [4.611, 9.432, 7.761], [5.838, 8.989, 8.715], [5.655, 7.423, 9.104], [2.927, 4.287, 20.435], [8.125, 7.357, 19.714], [1.646, 4.302, 24.496], [2.814, 5.956, 18.617], [7.763, 4.553, 19.606], [4.085, 0.793, 24.546], [9.706, 0.829, 19.096], [0.42, 4.186, 20.903], [1.681, 2.555, 22.539], [0.725, 9.58, 15.24], [1.645, 0.802, 24.492], [6.898, 7.796, 24.497], [1.758, 8.355, 18.849], [5.523, 4.296, 23.023], [0.275, 4.299, 23.02], [8.191, 6.045, 24.12], [0.613, 0.678, 20.75], [6.774, 2.71, 20.402], [8.835, 9.753, 19.99], [1.729, 6.0, 20.407], [6.941, 0.429, 14.795], [4.088, 4.295, 24.547], [5.522, 0.794, 23.024], [9.336, 0.798, 24.548], [3.098, 0.947, 20.439], [1.683, 9.547, 22.538], [10.45, 7.364, 16.914], [9.339, 4.297, 24.546], [9.382, 4.519, 17.229], [0.47, 7.943, 20.9], [9.654, 2.55, 22.73], [3.513, 8.061, 16.992], [10.487, 9.787, 18.02], [8.189, 9.545, 24.122], [9.659, 9.55, 22.733], [4.406, 2.545, 22.733], [6.894, 9.403, 20.239], [3.117, 7.55, 20.682], [6.933, 6.047, 22.537], [9.657, 6.047, 22.727], [4.018, 9.478, 19.343], [1.684, 9.136, 16.968], [5.774, 7.852, 20.918], [9.657, 4.151, 19.206], [8.188, 2.547, 24.123], [4.408, 9.544, 22.73], [6.934, 9.541, 22.539], [6.898, 4.299, 24.493], [1.647, 7.796, 24.49], [4.138, 0.954, 18.505], [1.684, 6.044, 22.534], [9.951, 7.997, 19.092], [2.968, 2.708, 18.462], [4.408, 6.045, 22.73], [0.272, 0.8, 23.023], [6.072, 0.772, 20.669], [6.461, 9.283, 18.34], [5.296, 6.157, 18.883], [2.229, 9.521, 20.532], [1.847, 2.538, 20.341], [9.339, 7.795, 24.543], [5.345, 0.9, 16.986], [0.275, 7.796, 23.018], [5.526, 7.794, 23.023], [2.939, 6.044, 24.119], [2.938, 2.546, 24.121], [4.088, 7.794, 24.547], [6.715, 6.098, 20.385], [2.939, 9.543, 24.121], [6.931, 2.545, 22.54], [6.895, 0.796, 24.493], [7.05, 10.422, 16.78], [8.71, 4.796, 14.619], [5.69, 4.35, 20.988], [3.798, 3.293, 14.591], [1.057, 2.272, 16.247], [0.424, 2.536, 18.785], [8.683, 2.321, 20.051], [1.644, 9.818, 11.935], [0.05, 6.0, 19.224], [4.308, 4.478, 16.835], [1.14, 4.925, 15.56], [4.944, 6.976, 14.778], [10.11, 5.69, 15.884], [2.581, 0.307, 17.393], [7.094, 3.33, 16.256], [5.453, 2.836, 18.867], [4.115, 4.299, 18.587], [3.918, 7.594, 18.776], [9.588, 8.741, 14.858], [8.366, 1.129, 17.564], [9.887, 7.026, 14.354]]}, "structure_after_r2SCAN": {"cell_angstrom": [10.5, 10.5, 30.0], "elements": "O O O Si O Si Si Si O O O O O O Si O Si Si O O O O O O Si O Si O O Si Si Si O Si O O O Si Si O O O O O O O O Si O O O Si O Si O O O O O O Si O Si O Si O Si O Si O Si O O O O O O O Hf O O O O O O Hf Hf Hf O Hf O Hf O O Hf O O O O O O O O O O Hf O O Hf O O O O Hf O Hf Hf O O O O Hf O Hf O O Hf O O O Hf Hf O O Hf Hf Hf Hf O Hf Hf O O Hf O O Tl Tl O O O O O O Tl Nb O Tl O Nb Nb Nb O O", "tags": "10100011111111100111100011000101010111110011101110101110000000100111000011211211212212221111122212121121122211221111222221211221111121222221222111111111111111111111", "positions_angstrom": [[6.938, 7.086, 11.47], [4.009, 0.845, 6.048], [1.566, 1.9, 12.36], [4.506, 9.771, 6.163], [3.148, 3.468, 6.515], [2.521, 4.906, 7.112], [3.81, 4.957, 9.985], [9.169, 2.963, 9.501], [6.072, 9.43, 12.695], [3.137, 5.919, 11.054], [9.69, 3.161, 12.767], [8.557, 9.855, 13.603], [3.191, 5.381, 13.756], [7.767, 9.144, 16.109], [7.105, 10.532, 13.315], [4.399, 2.02, 8.408], [7.486, 9.611, 6.354], [4.092, 2.118, 9.98], [3.963, 0.318, 12.409], [2.976, 0.98, 10.288], [7.922, 6.149, 9.561], [7.993, 0.663, 6.213], [10.472, 0.589, 6.598], [8.596, 8.468, 5.94], [4.878, 9.641, 11.632], [9.047, 5.601, 11.954], [9.773, 7.464, 6.496], [3.448, 8.718, 5.452], [9.188, 4.302, 8.625], [2.473, 0.66, 11.8], [3.411, 1.947, 7.111], [8.572, 4.385, 12.953], [0.634, 7.739, 5.606], [0.569, 3.114, 11.87], [2.069, 1.305, 7.769], [3.789, 8.444, 11.464], [1.65, 7.219, 12.545], [8.507, 6.783, 10.971], [2.327, 5.717, 12.469], [7.871, 3.014, 10.399], [2.666, 6.396, 6.404], [0.243, 10.16, 8.993], [9.48, 8.045, 10.59], [3.326, 3.477, 10.377], [1.242, 4.54, 12.148], [9.349, 5.873, 6.423], [5.589, 9.813, 10.141], [2.151, 8.328, 11.471], [1.502, 8.05, 10.0], [8.902, 1.745, 8.491], [5.434, 2.2, 10.884], [9.834, 4.478, 7.137], [5.431, 5.097, 10.131], [6.869, 2.533, 11.54], [0.056, 2.844, 10.353], [1.863, 9.152, 7.292], [10.144, 7.732, 8.073], [6.03, 9.548, 5.582], [9.42, 3.087, 6.332], [0.948, 4.583, 7.286], [9.185, 1.55, 6.891], [3.348, 5.159, 8.469], [6.39, 6.386, 10.063], [7.209, 9.273, 7.917], [2.166, 7.961, 6.178], [7.377, 1.169, 12.205], [0.063, 8.54, 9.42], [7.077, 3.757, 12.626], [1.078, 0.036, 7.653], [4.611, 9.432, 7.761], [5.838, 8.989, 8.715], [5.655, 7.423, 9.104], [2.439, 4.783, 20.331], [7.71, 7.852, 19.55], [1.12, 4.766, 24.317], [2.602, 6.503, 18.646], [7.561, 5.001, 20.075], [3.559, 1.257, 24.367], [9.36, 1.266, 18.761], [-0.036, 4.64, 20.754], [1.156, 3.02, 22.36], [0.51, 9.718, 15.15], [1.119, 1.266, 24.313], [6.372, 8.261, 24.318], [1.291, 8.795, 18.719], [4.997, 4.76, 22.844], [-0.251, 4.763, 22.841], [7.665, 6.509, 23.941], [0.129, 1.13, 20.524], [6.395, 3.178, 20.268], [8.42, 10.225, 19.679], [1.286, 6.548, 20.246], [6.519, 0.671, 14.658], [3.562, 4.759, 24.368], [4.997, 1.258, 22.844], [8.81, 1.262, 24.369], [2.653, 1.4, 20.434], [1.158, 10.011, 22.359], [9.869, 7.681, 16.764], [8.813, 4.761, 24.367], [8.586, 5.028, 17.227], [-0.029, 8.359, 20.725], [9.128, 3.014, 22.551], [3.298, 8.553, 17.022], [10.109, 10.197, 17.71], [7.663, 10.009, 23.943], [9.133, 10.014, 22.554], [3.88, 3.009, 22.554], [6.518, 9.864, 20.101], [2.674, 8.085, 20.628], [6.407, 6.512, 22.358], [9.131, 6.512, 22.548], [3.564, 9.986, 19.326], [1.5, 9.668, 16.901], [5.29, 8.318, 20.712], [9.258, 4.565, 19.078], [7.662, 3.011, 23.944], [3.882, 10.008, 22.551], [6.408, 10.006, 22.36], [6.372, 4.763, 24.314], [1.121, 8.26, 24.311], [3.856, 1.417, 18.512], [1.158, 6.508, 22.355], [9.542, 8.436, 18.831], [2.72, 3.137, 18.55], [3.882, 6.509, 22.551], [-0.254, 1.265, 22.844], [5.623, 1.228, 20.476], [5.868, 9.7, 18.266], [5.081, 6.64, 18.68], [1.763, 9.997, 20.394], [1.398, 2.976, 20.189], [8.813, 8.259, 24.364], [4.948, 1.365, 16.864], [-0.251, 8.26, 22.839], [5.0, 8.258, 22.844], [2.413, 6.508, 23.94], [2.412, 3.011, 23.942], [3.562, 8.258, 24.368], [6.365, 6.588, 20.239], [2.413, 10.008, 23.942], [6.405, 3.01, 22.361], [6.369, 1.26, 24.314], [6.583, 10.733, 16.621], [8.616, 4.714, 14.515], [5.089, 4.836, 20.692], [2.526, 3.531, 15.293], [-0.702, 2.074, 15.261], [0.037, 3.009, 18.607], [8.178, 2.663, 19.624], [1.592, 9.81, 11.898], [-0.314, 6.426, 18.995], [3.864, 4.912, 16.954], [0.676, 5.12, 15.839], [4.629, 6.806, 15.092], [9.592, 5.876, 15.863], [2.253, 0.834, 17.381], [6.155, 3.546, 16.061], [5.221, 3.284, 18.677], [3.805, 4.784, 18.765], [3.712, 8.105, 18.796], [9.298, 8.86, 15.072], [7.998, 1.443, 17.196], [9.319, 7.189, 14.323]]}, "run_times": ["melt and quench of 2 cells with the learned potential PET-MAD, 64 runs (164 atoms): 2,164 to 11,485 s each on 4 vCPUs (AMD EPYC, Intel Xeon).", "r²SCAN relaxation, 126 runs (164 atoms): 118 to 1,470 s each on 16 vCPUs (AMD EPYC, Intel Xeon).", "HSE06 single point, 4 runs (164 atoms): 446 to 1,003 s each on 16 vCPUs (AMD EPYC, Intel Xeon)."]}